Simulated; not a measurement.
{"formula": "Ga27As26N", "space_group": "F-43m", "property": "effective masses", "method": {"name": "r²SCAN without spin–orbit coupling or phonons, as the bare bands' conductivity masses, averaged over each edge's carriers at 300 K", "program": "The DFT code and BoltzTraP2 26.3.1"}, "notes": ["The distance to the next band is the least at one k-point, among the states within 0.1 eV of the edge.", "A density-of-states mass gives the effective density of states at 300 K, and can lie under the conductivity mass where a band isn't parabolic.", "Spin–orbit coupling splits a degenerate valence top, and in our tests on nine cubic crystals made the holes' density-of-states mass 1.8 times lighter.", "The calculated cell is nearly 27 copies of a smaller one. That folds the bands, so the next band can be the same one, brought from another wavevector."], "caution": "Some of these results are doubtful; see the notes after them.", "structure": {"cell": {"a": 16.871}, "sites": [["Ga", "4a", 0, 0, 0], ["Ga", "16e", 0.3213, 0.3213, 0.3213], ["Ga", "16e", 0.6671, 0.6671, 0.6671], ["Ga", "24f", 0.3336, 0, 0], ["Ga", "48h", 0.1663, 0.1663, 0.0005], ["As", "16e", 0.5837, 0.5837, 0.5837], ["As", "16e", 0.9167, 0.9167, 0.9167], ["As", "24g", 0.5829, 0.25, 0.25], ["As", "48h", 0.0863, 0.0863, 0.2503], ["N", "4c", 0.25, 0.25, 0.25]], "relaxed_in": "r²SCAN", "starting_structure": "a calculated one from the Open Quantum Materials Database"}, "values": {"electron_mass_mₑ": 0.063, "electron_density_of_states_mass_mₑ": 0.048, "effective_density_of_conduction_states_at_300_K_per_cm3": 2.6e+17, "distance_to_the_next_conduction_band_eV": 1.17, "hole_mass_mₑ": 0.38, "hole_density_of_states_mass_mₑ": 1.3, "effective_density_of_valence_states_at_300_K_per_cm3": 3.6e+19, "distance_to_the_next_valence_band_eV": 0.0}, "ground_state": {"method": "r²SCAN", "program": "dft", "energy_above_hull_meV_per_atom": 34, "magnetic_order": "none"}, "notes_on_the_results": {"notes": ["Three bands meet at the valence top, to within 5 meV.", "The gap of these bands, 0.17 eV, is well under HSE06's, 0.57, so a light band's mass is probably too light.", "The remaining notes are on the crystal's structure and ground state.", "In r²SCAN, a gap as narrow as this crystal's is often half the real one, or less."], "on_the_method": {"known_error": "These bands' gap is far from HSE06's, which our tests don't cover, and a light band's mass can then be off by a factor of two or more."}}, "run_times": {"this_property": ["r²SCAN single point with band energies, 6 runs (54 atoms, 3×3×3 k-mesh): from 46 s (bands at 8 k-points) to 24 min (bands at 320 k-points) on 16 vCPUs (Intel Xeon), summing to 67 min.", "BoltzTraP2, band interpolation and Boltzmann transport (54 atoms, 5 bands, 387 irreducible k-points): 5 s on 4 vCPUs (AMD EPYC).", "Together these used 18 vCPU-hours."]}}